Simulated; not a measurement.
{"formula": "CsKPdF6", "space_group": "P3m1", "property": "relaxed structure and formation energy", "method": {"name": "r²SCAN", "program": "dft", "known_error": "On oxides and halides in our tests, it missed measured formation enthalpies by 0.07 eV per atom and volumes by 1% on average. Its competing phases and elements may have used any of our builds. Put on one zero, their energies agreed within 0.13 meV per atom in nine of ten, but about one magnetic run in fifty ended in another state."}, "notes": ["The hull is built from a list of measured and predicted phases of these elements, in the same method. Most of those were relaxed by a learned potential and then loosely by DFT, which in a few left the potential's cell as it was.", "In our tests the cohesive energies of 22 transition metals missed by 0.4 eV per atom on average, and a compound carries its elements' errors in proportion.", "A label such as F1 counts that element's sites, in the structure's order.", "The formation energy is relative to bcc Cs, bcc K, fcc Pd (ferromagnetic in r²SCAN, unlike the real metal; the moments lower that metal by about 10 meV per Pd atom) and F₂ molecules.", "Our list of phases has no other structure of this formula, so none was compared.", "In our tests on compounds of Rh, Ir, Pd, Pt or Au with oxygen or a halogen, the gap in r²SCAN was typically 30 to 50% narrower than HSE06's, which may itself be too wide."], "values": {"formation_energy_eV_per_atom": -2.326, "energy_above_hull_meV_per_atom": 21, "cohesive_energy_eV_per_atom": 3.54, "band_gap_eV": 2.78, "gap_is_direct": false, "least_direct_gap_eV": 2.8, "density_g_per_cm3": 4.17, "volume_Å3_per_atom": 17.38, "magnetic_order": "none", "dimensions_of_bonding": 3, "is_polar": true, "nearest_neighbours_Å": {"Pd–F": 1.92, "K–F": 2.81, "Cs–F": 3.01}, "neighbours": {"Cs": "12 F (3 at 3.01, 6 at 3.04 and 3 at 3.26 Å) [CsF₁₂ anticuboctahedron]", "K": "12 F (3 at 2.81, 6 at 2.99 and 3 at 3.46 Å) [KF₁₂ anticuboctahedron]", "Pd": "6 F at 1.92 Å [PdF₆ octahedron]", "F1": "1 Pd at 1.92 Å, 2 K at 2.81 and 3.46 Å and 2 Cs at 3.04 Å", "F2": "1 Pd at 1.92 Å, 2 K at 2.99 Å and 2 Cs at 3.01 and 3.26 Å"}, "shortest_distances_of_other_pairs_Å": {"K–Pd": 3.61, "Cs–Pd": 3.81}, "lowest_mixture_of_other_formulas": [{"formula": "Cs2PdF6", "space_group": "Fm-3m", "share_of_atoms": 0.5, "formation_energy_eV_per_atom": -2.358, "structure_is_from": "the Materials Project"}, {"formula": "K2PdF6", "space_group": "P-3m1", "share_of_atoms": 0.5, "formation_energy_eV_per_atom": -2.335, "structure_is_from": "the Materials Project"}], "energy_above_that_mixture_meV_per_atom": 21}, "structure": {"cell": {"a": 5.977, "c": 5.056}, "sites": [["Cs", "1a", 0, 0, 0], ["K", "1b", "1/3", "2/3", 0.4691], ["Pd", "1c", "2/3", "1/3", 0.6808], ["F", "3d", 0.511, 0.489, 0.8887], ["F", "3d", 0.8205, 0.1795, 0.4696]], "relaxed_in": "r²SCAN", "before_relaxation": {"source": "a calculated one from the Alexandria database", "space_group": "P3m1", "cell": {"a": 6.072, "c": 5.31}, "sites": [["Cs", "1a", 0, 0, 0], ["K", "1b", "1/3", "2/3", 0.4789], ["Pd", "1c", "2/3", "1/3", 0.6649], ["F", "3d", 0.5114, 0.4886, 0.8689], ["F", "3d", 0.8209, 0.1791, 0.4596]]}}, "notes_on_the_results": {"notes": ["DFT reaches this structure both by itself and after a learned potential has taken the relaxation's first steps. No distortion of lower symmetry was looked for, except any that an order of spins or orbitals brings, so the crystal may be unstable against one.", "No moments survive from a start with parallel spins.", "The band gap is indirect, from L to M. The least direct gap lies at M."]}, "run_times": {"relaxation_and_ground_state": ["The learned potential PET-MAD, first guess at the structure, which DFT may not use (9 atoms): 16 s on 4 vCPUs (AMD EPYC).", "r²SCAN single point, 3 runs (9 atoms): from 8 s (80 k-points, spin-polarised) to 20 s (384 k-points) on 4 vCPUs, summing to 37 s.", "r²SCAN relaxation, 2 runs (9 atoms, 7 steps): 13 s (48 k-points) and 15 s (80 k-points) on 4 vCPUs (Intel Xeon).", "r²SCAN single point with band energies, 2 runs (9 atoms, 80 k-points): 8 s (bands at 51 k-points) and 8 s (bands at 12 k-points) on 4 vCPUs.", "Together these used 6.5 vCPU-minutes."]}}